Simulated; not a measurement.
{"molecule": "Hf(OMe)4(PMe3)", "what": "How tetramethoxo(trimethylphosphine)hafnium ionises, takes up an electron and breaks into ions, in the gas", "formula": "C7H21HfO4P", "ligands": {"OMe": "methoxo", "PMe3": "trimethylphosphine"}, "about": "Each species is calculated as one molecule in vacuum, in its lowest form found. Molecules are chosen to fill series, and some have never been made.", "series": ["The ions of Hf(PMe3)X4, in the gas", "The ions of Hf(OMe)4L (L neutral), in the gas", "Ions by the loss of X from Hf(PMe3)X4, in the gas", "Ions by the loss of OMe from Hf(OMe)4L (L neutral), in the gas", "Ions by the loss of PMe3 from Hf(PMe3)X4, in the gas", "Ions by the loss of L from Hf(OMe)4L (L neutral), in the gas"], "method": {"program": "PySCF 2.15.1, with density fitting. Our own code converges most of its orbitals, by direct minimisation, moves the atoms, and does some of its sums in a faster order.", "structures": "Relaxed in ωB97X-D3(BJ) and def2-TZVP (def2-SVP on C and H past 12 atoms), with core potentials beyond Kr, and with diffuse s and p functions for an anion. Differences of its forces gave the harmonic vibrations. Hirshfeld's charges and spins rest on spherical, spin-restricted Hartree–Fock atoms in their ground configurations, with fractional fillings.", "search": "A neutral's shapes, conformers and spins were searched with the learned potential OrbMol-v2, and then with DFT. Each ion was relaxed in its likely spins, first in def2-SVP, from the neutral's structure, from forms that the potential proposed and, with up to 8 atoms, from stretched and bent ones. It's the lowest form that any start reached, even if its bonds changed. Other isomers weren't searched for, and may lie lower. For Hf(OMe)3(PMe3)⁻, a low form with other bonds that the search had passed over was then tried in ωB97M-V. Whatever its spin, such a further form is given only if, with the shared terms, it's over 0.05 eV below the first in ωB97M-V, and below it in another functional too.", "energies": "Differences of single points on those structures, with all electrons and scalar relativity (X2C), in x2c-TZVPPall with diffuse s, p and d functions (on H, x2c-TZVPall with a diffuse s). Each electronic state is the lowest found in ωB97X-D3(BJ), and the other methods start from it. Open shells are unrestricted, and so is a singlet where that was found to lower it. The main method is ωB97M-V, whose VV10 term is added after convergence, and B2GP-PLYP is a double hybrid. Each species has the spin that is lowest in ωB97M-V, unless all three other functionals put another lower. PBE0, and r²SCAN more so, tend to spread a hole or an extra electron too widely, which makes such ions too stable. An anion counts only if it holds its electron, in ωB97M-V and at its own structure, since the energy of one that doesn't depends on the basis.", "shared_terms": "Every method's value includes the same spin–orbit shift, from two-component X2C with Boettger's screening, in a split-valence basis, with 30% exact and 70% non-collinear Slater exchange, whose spin part is scaled where a transition metal's spin would otherwise change. In tests that scaling itself lowered a state by up to 0.14 eV (2% of an ionisation energy), and which states had it isn't recorded. The shift can also miss much of a degenerate level's lowering, which matters most in small radicals of heavy metals. Adiabatic values and thresholds are for 0 K, with the same unscaled zero-point energies. Vertical ones have none. An affinity is positive where the anion lies below the neutral.", "neutrals_whose_search_was_refined_in_PBE0-D3(BJ)_in_dft": ["Hf(OMe)4(PMe3)", "OCH3", "Hf(OMe)4", "PMe3"]}, "checks_against_measurements": ["On 24 measured vertical ionisation energies of transition metals' compounds (d⁰ and d¹⁰ halides and oxides, metallocenes and two carbonyls), ωB97M-V is off by a mean of 0.22 eV (2.3%), which passes the limit of 5% that was set beforehand, as do its trends. It had no case like this one, so this counts as unchecked.", "On 23 measured adiabatic ionisation energies of transition metals' compounds (small oxides, carbonyls, Cp compounds and three monofluorides), ωB97M-V is off by a mean of 0.22 eV (2.9%), which passes the limit of 5% that was set beforehand, as do its trends. It had no case like this one, so this counts as unchecked.", "On 16 measured thresholds of dissociative ionisation (of halomethanes, three hydrides and three carbonyls), ωB97M-V is off by a mean of 0.25 eV (2.1%), which passes the limit of 3% that was set beforehand, as do its trends. It had no case like this one, so this counts as unchecked.", "Vertical affinities and the other thresholds have no check of their own."], "check_of_the_search": "120 of these molecules, of up to 25 atoms, were drawn at random and calculated again from other starts, with twice the search. Of 63 main-group ones, 59 kept their ionisation energies and adiabatic affinity within 0.05 eV (about 0.5% of an ionisation energy), and in 1 a value changed by over 0.2 eV or only one search found the ion. Of 57 with a transition metal, 54 kept their ionisation energies and adiabatic affinity within 0.05 eV (about 0.5% of an ionisation energy), and in none a value changed by over 0.2 eV or only one search found the ion.", "check_in_a_second_code": "Psi4 1.11 repeated ωB97M-V's single points for 56 small molecules drawn at random, from its own first guess and with no search for the electronic state. Of 99 adiabatic ionisation energies and affinities, 88 agree within 0.02 eV (about 0.2% of an ionisation energy, or 1% of an affinity), and 9 differ by over 0.1 eV. In 8 of those Psi4's total energies are the higher, as they would be if it stopped in a higher state. The median difference is 0.3 meV. ", "ionisation": {"vertical_ionisation_energy": {"eV": {"ωB97M-V": 8.6, "PBE0-D3(BJ)": 8.15, "r²SCAN-D4": 7.76, "B2GP-PLYP-D3(BJ)": 8.49}, "agreement": "They agree on its sign, and span 0.84 eV (10% of ωB97M-V's).", "of_which_eV": {"spin–orbit": 0.0}}, "adiabatic_ionisation_energy": {"eV": {"ωB97M-V": 7.39, "PBE0-D3(BJ)": 7.19, "r²SCAN-D4": 7.07, "B2GP-PLYP-D3(BJ)": 7.32}, "agreement": "They agree on its sign, and span 0.32 eV (4% of ωB97M-V's).", "of_which_eV": {"zero-point": 0.02, "spin–orbit": -0.02}}, "the_ion's_relaxation_from_the_neutral's_structure_in_ωB97M-V_eV": -1.21, "the_orbital_that_is_emptied_in_ωB97M-V": {"percent_on": {"P 3p": 36, "O 2p": 30, "H 1s": 10, "C 2p": 9, "P 3s": 7}, "rms_radius_Å": 2.4, "without_that_electron_it_is_a": "doublet"}}, "attachment": {"notes": ["At the neutral's structure, Hf(OMe)4(PMe3)⁻ isn't bound in these calculations, so no vertical affinity is given.", "No form of Hf(OMe)4(PMe3)⁻ was found that holds its electron and lies less than 1 eV above Hf(OMe)4(PMe3), in ωB97X-D3(BJ) and without zero-point energy.", "With its dipole of 2.5 D in ωB97M-V, the neutral may hold an electron very weakly at its own structure, farther out than these bases reach."]}, "breaking": {"a_threshold_is": "The least energy that an electron has to bring, for two parts at rest in their lowest forms. An ion can appear later than that, since no barrier or rate of breaking is calculated, and attachment happens only at the molecule's resonances, which aren't calculated either. A negative threshold means that the step gives out energy. To break a bond into neutrals or an ion pair, an electron usually has to excite the molecule first, which can take several eV more than the energy given. Only the breaks that are listed were calculated, and another, such as one within a ligand or the loss of H2 or HX, may need less.", "breaks": [{"parts": [{"species": "Hf(OMe)3(PMe3)", "name": "trimethoxo(trimethylphosphine)hafnium", "spins": {"Hf(OMe)3(PMe3)": "doublet", "Hf(OMe)3(PMe3)⁺": "singlet", "Hf(OMe)3(PMe3)⁻": "singlet"}, "in_ωB97M-V_eV": {"adiabatic ionisation energy": 3.88, "adiabatic electron affinity, to Hf(OMe)3(PMe3)⁻ (as loosely held pieces)": 0.11}, "notes": ["Hf(OMe)3(PMe3)⁻ has 1 stretched or broken Hf–P bond (5.16 Å). Without the long bond, its pieces are C3H9HfO3 (Hirshfeld charge -0.90) and C3H9P (Hirshfeld charge -0.11).", "In the search's def2-SVP, the lowest form with the neutral's bonds is a singlet 0.1 eV higher, which may not be a minimum."]}, {"species": "OCH3", "name": "methoxy radical", "spins": {"OCH3": "doublet", "OCH3⁺": "singlet", "OCH3⁻": "singlet"}, "in_ωB97M-V_eV": {"adiabatic ionisation energy, to OCH3⁺ (rearranged)": 7.17, "adiabatic electron affinity": 1.46}, "notes": ["OCH3⁺ has 1 stretched or broken C–H bond (1.89 Å) and 1 new O–H contact at a bonding distance (0.98 Å).", "In the search's def2-SVP, the lowest form with the neutral's bonds is a triplet 3.5 eV higher, which may not be a minimum."]}], "thresholds": [{"bond dissociation energy at 0 K": "Hf(OMe)4(PMe3) → Hf(OMe)3(PMe3) + OCH3", "eV": {"ωB97M-V": 5.04, "PBE0-D3(BJ)": 4.77, "r²SCAN-D4": 4.77, "B2GP-PLYP-D3(BJ)": 5.11}, "agreement": "They agree on its sign, and span 0.34 eV (7% of ωB97M-V's).", "of_which_eV": {"zero-point": -0.15, "spin–orbit": 0.03}}, {"dissociative ionisation": "e⁻ + Hf(OMe)4(PMe3) → Hf(OMe)3(PMe3)⁺ + OCH3 + 2 e⁻", "eV": {"ωB97M-V": 8.91, "PBE0-D3(BJ)": 8.66, "r²SCAN-D4": 8.69, "B2GP-PLYP-D3(BJ)": 8.9}, "agreement": "They agree on its sign, and span 0.25 eV (3% of ωB97M-V's).", "of_which_eV": {"zero-point": -0.08, "spin–orbit": 0.0}, "dissociation_energy_of_Hf(OMe)4(PMe3)⁺_into_these_in_ωB97M-V_eV": 1.52}, {"dissociative ionisation": "e⁻ + Hf(OMe)4(PMe3) → Hf(OMe)3(PMe3) + OCH3⁺ (rearranged) + 2 e⁻", "eV": {"ωB97M-V": 12.21, "PBE0-D3(BJ)": 12.14, "r²SCAN-D4": 12.21, "B2GP-PLYP-D3(BJ)": 12.28}, "agreement": "They agree on its sign, and span 0.14 eV (1% of ωB97M-V's).", "of_which_eV": {"zero-point": -0.04, "spin–orbit": 0.03}, "dissociation_energy_of_Hf(OMe)4(PMe3)⁺_into_these_in_ωB97M-V_eV": 4.82}, {"dissociative attachment": "e⁻ + Hf(OMe)4(PMe3) → Hf(OMe)3(PMe3)⁻ (as loosely held pieces) + OCH3", "eV": {"ωB97M-V": 4.93, "PBE0-D3(BJ)": 4.82, "r²SCAN-D4": 4.83, "B2GP-PLYP-D3(BJ)": 5.11}, "agreement": "They agree on its sign, and span 0.29 eV (6% of ωB97M-V's).", "of_which_eV": {"zero-point": -0.18, "spin–orbit": 0.04}}, {"dissociative attachment": "e⁻ + Hf(OMe)4(PMe3) → Hf(OMe)3(PMe3) + OCH3⁻", "eV": {"ωB97M-V": 3.57, "PBE0-D3(BJ)": 3.4, "r²SCAN-D4": 3.38, "B2GP-PLYP-D3(BJ)": 3.61}, "agreement": "They agree on its sign, and span 0.23 eV (6% of ωB97M-V's).", "of_which_eV": {"zero-point": -0.18, "spin–orbit": 0.03}}, {"ion pair": "e⁻ + Hf(OMe)4(PMe3) → Hf(OMe)3(PMe3)⁺ + OCH3⁻ + e⁻", "eV": {"ωB97M-V": 7.45, "PBE0-D3(BJ)": 7.29, "r²SCAN-D4": 7.31, "B2GP-PLYP-D3(BJ)": 7.4}, "agreement": "They agree on its sign, and span 0.16 eV (2% of ωB97M-V's).", "of_which_eV": {"zero-point": -0.11, "spin–orbit": 0.0}}]}, {"parts": [{"species": "Hf(OMe)4", "name": "tetramethoxohafnium", "spins": {"Hf(OMe)4": "singlet", "Hf(OMe)4⁺": "doublet", "Hf(OMe)4⁻": "doublet"}, "in_ωB97M-V_eV": {"adiabatic ionisation energy": 9.12, "adiabatic electron affinity": -0.78}}, {"species": "PMe3", "name": "trimethylphosphine", "spins": {"PMe3": "singlet", "PMe3⁺": "doublet"}, "in_ωB97M-V_eV": {"adiabatic ionisation energy": 7.79}, "notes": ["No form of PMe3⁻ was found that holds its electron and lies less than 1 eV above PMe3, in ωB97X-D3(BJ) and without zero-point energy."]}], "thresholds": [{"bond dissociation energy at 0 K": "Hf(OMe)4(PMe3) → Hf(OMe)4 + PMe3", "eV": {"ωB97M-V": 0.49, "PBE0-D3(BJ)": 0.53, "r²SCAN-D4": 0.52, "B2GP-PLYP-D3(BJ)": 0.59}, "agreement": "They agree on its sign, and span 0.10 eV (20% of ωB97M-V's).", "of_which_eV": {"zero-point": -0.03, "spin–orbit": -0.02}}, {"dissociative ionisation": "e⁻ + Hf(OMe)4(PMe3) → Hf(OMe)4⁺ + PMe3 + 2 e⁻", "eV": {"ωB97M-V": 9.61, "PBE0-D3(BJ)": 9.47, "r²SCAN-D4": 9.26, "B2GP-PLYP-D3(BJ)": 9.77}, "agreement": "They agree on its sign, and span 0.51 eV (5% of ωB97M-V's).", "of_which_eV": {"zero-point": -0.08, "spin–orbit": 0.0}, "dissociation_energy_of_Hf(OMe)4(PMe3)⁺_into_these_in_ωB97M-V_eV": 2.22}, {"dissociative ionisation": "e⁻ + Hf(OMe)4(PMe3) → Hf(OMe)4 + PMe3⁺ + 2 e⁻", "eV": {"ωB97M-V": 8.28, "PBE0-D3(BJ)": 8.1, "r²SCAN-D4": 8.03, "B2GP-PLYP-D3(BJ)": 8.27}, "agreement": "They agree on its sign, and span 0.25 eV (3% of ωB97M-V's).", "of_which_eV": {"zero-point": -0.04, "spin–orbit": -0.02}, "dissociation_energy_of_Hf(OMe)4(PMe3)⁺_into_these_in_ωB97M-V_eV": 0.89}, {"dissociative attachment": "e⁻ + Hf(OMe)4(PMe3) → Hf(OMe)4⁻ + PMe3", "eV": {"ωB97M-V": 1.26, "PBE0-D3(BJ)": 1.23, "r²SCAN-D4": 1.12, "B2GP-PLYP-D3(BJ)": 1.42}, "agreement": "They agree on its sign, and span 0.30 eV (24% of ωB97M-V's).", "of_which_eV": {"zero-point": -0.1, "spin–orbit": 0.05}}, {"ion pair": "e⁻ + Hf(OMe)4(PMe3) → Hf(OMe)4⁻ + PMe3⁺ + e⁻", "eV": {"ωB97M-V": 9.05, "PBE0-D3(BJ)": 8.81, "r²SCAN-D4": 8.63, "B2GP-PLYP-D3(BJ)": 9.1}, "agreement": "They agree on its sign, and span 0.47 eV (5% of ωB97M-V's).", "of_which_eV": {"zero-point": -0.11, "spin–orbit": 0.05}}]}], "notes": ["In ωB97M-V the lowest dissociative ionisation here is e⁻ + Hf(OMe)4(PMe3) → Hf(OMe)4 + PMe3⁺ + 2 e⁻, at 8.28 eV. It's the lowest in the other methods too.", "In ωB97M-V the lowest dissociative attachment here is e⁻ + Hf(OMe)4(PMe3) → Hf(OMe)4⁻ + PMe3, at 1.26 eV. It's the lowest in the other methods too."]}, "structures": [{"species": "Hf(OMe)4(PMe3)", "spin": "singlet", "in_ωB97X-D3(BJ)": {"parts": [{"part": "Hf", "count": 1, "Hirshfeld_charge_e": 0.73}, {"part": "OMe", "count": 2, "distances_Å": {"Hf–O": 1.955}, "Hirshfeld_charge_e": -0.24}, {"part": "OMe", "count": 2, "distances_Å": {"Hf–O": 1.988}, "Hirshfeld_charge_e": -0.26}, {"part": "PMe3", "count": 1, "distances_Å": {"Hf–P": 2.776}, "Hirshfeld_charge_e": 0.26}], "angles_degrees": {"O–Hf–O": [99, 104, 116, 117], "O–Hf–P": [77, 85, 171]}, "zero_point_energy_eV": 7.637, "atoms_Å": "Hf 0.000 0.000 0.000; C 1.155 -1.590 2.678; O 0.728 -1.073 1.463; H 0.734 -2.598 2.853; H 2.257 -1.674 2.712; H 0.843 -0.947 3.525; C -2.919 -0.450 -1.122; O -1.978 0.026 -0.201; H -3.620 -1.156 -0.637; H -3.517 0.382 -1.538; H -2.438 -0.978 -1.967; C 1.709 2.179 -1.520; O 0.953 1.687 -0.449; H 1.805 1.435 -2.333; H 1.241 3.087 -1.946; H 2.728 2.453 -1.188; C 0.836 -1.840 -2.648; O 0.447 -1.018 -1.598; H 1.502 -1.302 -3.349; H 1.380 -2.730 -2.279; H -0.041 -2.193 -3.222; C -1.673 3.164 1.286; P -0.802 1.741 2.008; C 0.509 2.514 3.008; C -1.979 1.111 3.246; H -0.994 3.661 0.578; H -2.541 2.789 0.724; H -2.005 3.882 2.051; H 0.112 3.268 3.705; H 1.229 2.987 2.323; H 1.040 1.737 3.577; H -2.317 1.898 3.938; H -1.506 0.302 3.821; H -2.845 0.691 2.715"}}, {"species": "Hf(OMe)4(PMe3)⁺", "spin": "doublet", "⟨S²⟩_in_ωB97M-V": 0.75, "starts_relaxed": {"by the learned potential": 39, "by DFT": 3}, "in_ωB97X-D3(BJ)": {"parts": [{"part": "Hf", "count": 1, "Hirshfeld_charge_e": 0.84, "Hirshfeld_spin": 0.04}, {"part": "OMe", "count": 3, "distances_Å": {"Hf–O": 1.957}, "Hirshfeld_charge_e": -0.15, "Hirshfeld_spin": 0.09}, {"part": "OMe", "count": 1, "distances_Å": {"Hf–O": 1.905}, "Hirshfeld_charge_e": -0.15, "Hirshfeld_spin": 0.0}, {"part": "PMe3", "count": 1, "distances_Å": {"Hf–P": 2.993}, "Hirshfeld_charge_e": 0.78, "Hirshfeld_spin": 0.74}], "angles_degrees": {"O–Hf–O": [105, 106, 113], "O–Hf–P": [65, 67, 68, 178]}, "zero_point_energy_eV": 7.654, "atoms_Å": "Hf 0.000 0.000 0.000; C 1.354 -1.019 2.844; O 0.606 -0.429 1.810; H 1.712 -2.017 2.543; H 2.231 -0.398 3.096; H 0.734 -1.139 3.750; C -3.294 -0.260 -0.188; O -1.947 0.011 0.108; H -3.826 -0.613 0.713; H -3.799 0.646 -0.565; H -3.374 -1.043 -0.960; C 1.036 3.015 -0.895; O 0.526 1.853 -0.291; H 1.746 2.758 -1.697; H 0.220 3.615 -1.334; H 1.569 3.635 -0.153; C 1.177 -2.060 -2.314; O 0.678 -1.189 -1.325; H 1.686 -1.485 -3.103; H 1.895 -2.766 -1.869; H 0.351 -2.631 -2.767; C -1.998 0.859 3.309; P -1.034 1.817 2.142; C -2.066 3.066 1.375; C 0.350 2.598 2.971; H -2.836 0.385 2.782; H -1.363 0.082 3.753; H -2.383 1.523 4.100; H -2.468 3.738 2.151; H -2.893 2.577 0.844; H -1.465 3.643 0.660; H -0.026 3.318 3.716; H 0.966 3.122 2.228; H 0.957 1.831 3.470"}}], "run_times": ["ωB97X-D3(BJ) relaxations of a neutral species, with its vibrations, and its single points in four functionals and with spin–orbit coupling, and its ions at that structure, its Hartree–Fock orbitals and its dipole in small fields, in PySCF, 3 runs (21 to 34 atoms): 1,127 to 3,475 s each on 16 vCPUs (AMD EPYC).", "search over the ions' shapes, conformers and spins, with the learned potential OrbMol-v2, 5 runs (5 to 34 atoms): 29 to 306 s each on 4 vCPUs (AMD EPYC).", "ωB97X-D3(BJ) relaxations of a cation, with its vibrations, and its single points in four functionals and with spin–orbit coupling, in PySCF, 3 runs (21 to 34 atoms): 1,946 to 4,290 s each on 16 vCPUs (AMD EPYC, Intel Xeon).", "ωB97X-D3(BJ) relaxations of an anion, in PySCF (34 atoms): 2,956 s on 16 vCPUs (AMD EPYC).", "search over shapes, conformers and spins, with the learned potential OrbMol-v2 (29 atoms): 144 s on 4 vCPUs (AMD EPYC).", "ωB97X-D3(BJ) relaxations of an anion, with its vibrations, and its single points in four functionals and with spin–orbit coupling, in PySCF, 2 runs (21 to 29 atoms): 2,236 to 5,445 s each on 16 vCPUs (AMD EPYC, Intel Xeon).", "ωB97X-D3(BJ) relaxations of an anion, with a single point in ωB97M-V, in PySCF (29 atoms): 119 s on 16 vCPUs (AMD EPYC).", "ωB97X-D3(BJ) relaxations of a neutral species, with its vibrations, and its single points in four functionals and with spin–orbit coupling, and its ions at that structure, its Hartree–Fock orbitals and its dipole in small fields, in PySCF, 2 runs (5 to 13 atoms): 64 to 248 s each on 4 vCPUs (AMD EPYC).", "ωB97X-D3(BJ) relaxations of a cation, with its vibrations, and its single points in four functionals and with spin–orbit coupling, in PySCF, 2 runs (5 to 13 atoms): 71 to 298 s each on 4 vCPUs (AMD EPYC).", "ωB97X-D3(BJ) relaxations of an anion, with its vibrations, and its single points in four functionals and with spin–orbit coupling, in PySCF (5 atoms): 70 s on 4 vCPUs (AMD EPYC).", "ωB97X-D3(BJ) relaxations of an anion, in PySCF (13 atoms): 48 s on 4 vCPUs (AMD EPYC)."]}